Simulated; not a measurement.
{"formula": "LiHo3Ge2O8F2", "space_group": "C2/c", "property": "point defect", "of": {"defect": "Ho vacancy", "site": ["Ho", "4e", 0, 0.7104, 0.25]}, "method": {"name": "r²SCAN supercell at one k-point, searched from several starting structures in PBEsol, corrected for its size, and set against HSE06's band edges", "program": "VASP 6.6.1, with our DFT code for the band edges and the permittivity, and pydefect 0.10.1 for the correction"}, "notes": ["Each charge's spin was chosen at a k-point that splits degenerate levels, and in PBEsol unless another came close there, so a higher one may be the true one. Only the nearest neighbours are listed, so longer bonds may be left out.", "The remaining notes are on the crystal's structure and ground state.", "Ho is calculated as trivalent, with its 4f electrons held in the core, so their moment and levels are left out. Its PAW file is pslibrary's, regenerated with an added f projector that was set by agreement with VASP.", "The gap in r²SCAN is usually too narrow, but the 4f levels that are left out, above all Pr's and Tb's, can really lie inside a wide gap, and make the real one narrower still."], "caution": "Some of these results are doubtful; see the notes after them.", "values": {"stable_charges": null, "transition_levels": null, "formation_energy_with_fermi_level_at_valence_band_top_eV": null, "formation_energy_with_fermi_level_in_mid_gap_eV": null}, "structure": {"cell": {"a": 17.533, "b": 5.04, "c": 11.574, "beta": 130.71}, "sites": [["Li", "4c", 0.25, 0.25, 0], ["Ho", "4e", 0, 0.7104, 0.25], ["Ho", "8f", 0.1212, 0.2939, 0.1496], ["Ge", "8f", 0.1455, 0.2645, 0.4901], ["O", "8f", 0.0329, 0.4229, 0.4283], ["O", "8f", 0.1321, 0.0796, 0.9756], ["O", "8f", 0.1556, 0.4313, 0.3665], ["O", "8f", 0.2285, 0.4055, 0.6712], ["F", "8f", 0.0701, 0.0929, 0.6676]], "relaxed_in": "r²SCAN", "starting_structure": "a measured one from the Crystallography Open Database"}, "ground_state": {"method": "r²SCAN", "program": "our DFT code", "energy_above_hull_meV_per_atom": 7, "magnetic_order_without_4f_moments": "none"}, "notes_on_the_results": {"notes": ["Charges from +3 to −3 were calculated, in a supercell of 96 atoms whose images lie 11.6 Å apart. There, at one mean-value k-point, away from Γ, VASP relaxed 63 defect structures with PBEsol, and then, with r²SCAN, the best at each charge that the defect held. A relaxation stops, often at its first step in the second functional, once it is predicted to gain under 4 meV more in the first or 8 meV in the second, and that gain is counted. One that runs out of steps may have up to 50 meV left. The size correction (after Kumagai and Oba) uses a static permittivity of 11.4 to 16.5 by axis. Of two sites it is on the one that is lowest at a charge of −3, by 1.18 eV in PBEsol. Its other charges were started only there, and on another site its levels may differ.", "The band edges are HSE06's, by our DFT code, 6.2 eV apart. Aligned by the mean electrostatic potential, HSE06's valence-band top lies 0.78 eV below r²SCAN's, and its conduction-band bottom 0.32 eV above r²SCAN's, whose gap is 5.08 eV with the supercell's settings. The 4f electrons of Ho are held in the core, so any band edge, level or trapping that they would bring is left out. Unless it is said below, a deep level stays put while those edges move, so its depth changes by that edge's shift.", "The defect's levels aren't settled, since at a charge of +2 and −1 a run didn't finish or didn't settle.", "The study goes on without counting those runs of the defect, so none of the numbers below is settled. As the Fermi level rises through the gap, the defect's charge goes from +2 to +1, then −2, then −3. (+2/+1) lies 0.70 eV above the valence-band top and 5.48 eV below the conduction-band bottom. (+1/−2) isn't settled: it comes out 1.61 eV above the valence-band top and 4.57 eV below the conduction-band bottom, but would move towards the trapped hole's level by as much as that one is too deep, divided by its change of charge. The crossing (+1/−3) doesn't depend on that, and lies 1.74 eV above the valence-band top. (−2/−3) lies 2.14 eV above the valence-band top and 4.03 eV below the conduction-band bottom: its hole traps itself on a single O (one with 1 Ge and 2 Ho neighbours). That comes from the closed shell's own orbital, counted from the band edge, which avoids the self-interaction that spreads such a carrier. This level moves with that edge, so HSE06's shift is no part of its depth.", "At a charge of −3, its 2 nearest F (at first 2.22 Å away) move about 0.3 Å outwards, and its 6 nearest O (at first 2.27 to 2.54 Å away) move by up to 0.5 Å outwards. At a charge of +1, with two unpaired electrons and 95% of the atoms' spin on two O, one O atom nearby moves 1.3 Å towards the site, and then has 1 O at 1.22 Å, while one other O atom moves 1.0 Å towards the site. At a charge of +2, with one unpaired electron and 88% of the atoms' spin on two O, one O atom nearby moves 1.9 Å, and then has 2 O at 1.28 to 1.50 Å. At a charge of −2 the defect has the trapped hole. 81% of its orbital is on one O. The O's bond to Ge, of 1.76 Å, lengthens by 0.10 Å, and its 2 bonds to Ho, of 2.22 to 2.38 Å, lengthen by between 0.14 and 0.22 Å.", "Formation energy, not settled: 2.08 eV with the Fermi level in mid-gap (3.68 eV at the valence-band top and −7.19 eV at the conduction-band bottom), under the conditions of growth that favour the defect most, with a chemical potential, counted from the element at 0 K, of −8.43 eV for Ho, in equilibrium with O₂ gas at 1000 K and 1 bar, solid HoOF from the Materials Project and solid Ho₃O₂F₅ (structure by analogy). Under the conditions that favour it least, it costs 3.04 eV more. Where the energy is below zero, the defect would form until it had moved the Fermi level. These energies put the crystal 7 meV per atom above its competing phases of other formulas, which is within the functional's error, so it is taken as level with them, which narrows the chemical potentials' range or fixes them.", "At a charge of −2 the defect can capture an electron from the conduction-band bottom, which frees 4.03 eV. Its luminescence isn't settled, since its levels aren't, so these numbers are only for information. The atoms then move, by 3.3 amu^½ Å in mass-weighted distance, and give 1.43 eV to phonons, so the emission peaks at 2.61 eV. Of that relaxation, 0.41 eV is the correction for the cell's size, mostly for the ions' polarisation beyond it. The motion and its forces are only those within the cell. By the forces that set off that motion, the phonons' mean energy is 49 meV, and so the Huang–Rhys factor is 29. That makes the band 0.62 eV wide at half its height in the cold, and 0.72 eV at 300 K. The two states' parabolas cross 1.2 eV up, which is the classical barrier to capture without light. Any error in HSE06's gap passes into these energies.", "At a charge of +2, +1 and −1 at least one starting structure didn't settle, or rearranged the whole cell, and is left out. At a charge of −1 or above, the vacancy's holes can bond the anions around it in many ways. So further starting structures brought those anions together, or moved one towards the empty site. The most promising new structures, if any, were also relaxed in r²SCAN, and count where it finds them clearly lower. A still lower one isn't ruled out.", "These further numbers aren't settled. A state at a charge of +3 isn't counted, since this method can't put a further, loosely held hole on the same footing as the trapped first one. If it is counted, then by r²SCAN's own states, at +3, +2, +1, 0, −1, −2 and −3, without the trapped one, (+3/+2) lies 0.09 eV above the valence-band top."], "on_the_method": {"known_error": "This sort of defect wasn't checked systematically, but donors' levels deeper than 0.1 eV were 0.4 eV from measured ones on average, and anion vacancies' 0.6 eV; formation energies were 0.5 eV off for Schottky and Frenkel pairs, nearly all in halides, and a like calculation of neutral oxygen vacancies was 0.8 eV off."}}, "run_times": {"this_property": ["Our DFT code, r²SCAN single point (32 atoms, 24 k-points): 35 s on 4 vCPUs (Intel Xeon).", "Our DFT code, HSE06 single point (32 atoms, 24 k-points): 2.0 min on 16 vCPUs (AMD EPYC).", "Our DFT code, r²SCAN single point with band energies (32 atoms, 72 k-points, bands at 4 k-points): 17 s on 16 vCPUs (Intel Xeon).", "Our DFT code, r²SCAN DFPT Γ-point phonons, permittivity and Born charges with their ground state (32 atoms, 24 k-points, 24-point k-mesh for the field's response in a reduced basis): 26 min on 16 vCPUs (Intel Xeon).", "pydefect, finite-size charge corrections, 75 runs: 1 to 5 s each on 4 vCPUs, summing to 3.0 min.", "Its runs, timed or not, include those on the perfect crystal, and any on an element, but not those behind its hull of competing phases."]}}